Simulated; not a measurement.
{"formula": "Sr2(OH)2ICl", "space_group": "P3m1", "property": "Bader charges", "method": {"name": "r²SCAN, with Bader's analysis of the density", "program": "our DFT code", "known_error": "In our tests on over 100 crystals, our DFT code's and VASP's mean charges of an element differed by 0.01 e in the median, and by about 0.3 e at most, in perchlorates, where our DFT code's match a calculation with all the electrons."}, "notes": ["A Bader charge is not an oxidation state: in a salt it's usually smaller, and in an alloy it also counts how the atoms share the space.", "Our own script averages the atoms' charges, and gives any maximum of the density on a bond between two like atoms of a non-metal or metalloid to those atoms.", "The values leave out spin–orbit coupling.", "The remaining notes are on the crystal's structure and ground state.", "The gap in r²SCAN is typically 20 to 30% too narrow, by our tests.", "With spin–orbit coupling a gap in r²SCAN is usually too narrow, so it needn't be nearer the real one than the gap without."], "values": {"mean_charges_e": {"Sr": 1.62, "O": -1.37, "H": 0.55, "I": -0.77, "Cl": -0.83}, "mean_basin_volumes_Å3": {"Sr": 18.7, "O": 19.6, "H": 2.9, "I": 47.6, "Cl": 34.4}}, "structure": {"cell": {"a": 4.219, "c": 10.709}, "sites": [["Sr", "1a", 0, 0, 0], ["Sr", "1b", "1/3", "2/3", 0.459], ["O", "1c", "2/3", "1/3", 0.4019], ["O", "1c", "2/3", "1/3", 0.9421], ["H", "1c", "2/3", "1/3", 0.3116], ["H", "1c", "2/3", "1/3", 0.8517], ["I", "1a", 0, 0, 0.6765], ["Cl", "1b", "1/3", "2/3", 0.1727]], "relaxed_in": "r²SCAN", "starting_structure": "a calculated one from the Open Quantum Materials Database"}, "ground_state": {"method": "r²SCAN", "program": "our DFT code", "energy_above_hull_meV_per_atom": 15, "magnetic_order": "none"}, "run_times": {"this_property": ["Our DFT code, r²SCAN single point with Bader charges (8 atoms, 243 k-points): 9 s on 4 vCPUs (Intel Xeon)."]}}